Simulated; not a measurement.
{"title": "Diffusion of Zn through NiAl, by Ni vacancies", "series": ["Guests in NiAl, on the Ni site", "Zn in intermetallic compounds, on a host atom's site"], "method": "Plane-wave PAW DFT in our DFT code, in a neutral periodic cell of the ideal crystal, of fixed size, at 0 K, with no zero-point energy or spin–orbit coupling. The learned potential PET-OMat-S 1.0 proposed starting structures, and gives none of the values. r²SCAN relaxed them with quicker settings: a 2×2×2 k-mesh, a smearing of 0.2 eV, coarser grids, larger cores for a host's late metals, and plane waves that fade out around 390 eV. r²SCAN's energies are single points at those structures, on a 6×6×6 mesh (interpolated from a coarser one) with that cutoff at 510 eV and a search for lower electronic and magnetic states, and are extrapolated from a smearing of 0.1 eV to none. PBEsol, RPBE and optB86b-vdW gave single points on the coarse mesh, with spin only where r²SCAN has moments and with those structures stretched to each one's own lattice, and take r²SCAN's correction for the mesh.", "search": "The potential found 6 forms and tried 33 paths between them. r²SCAN then made 7 relaxations, screened the saddles that could matter by single points, and made 6 climbing-image elastic bands, from bent starts. No saddle's vibrations were calculated. The search allows one vacancy, within 5.2 Å of the guest, and at most one host atom on a wrong site, so it leaves out clusters of vacancies. This is diffusion through the perfect lattice, while in a real film grain boundaries are often much faster.", "definitions": "The migration barrier is the highest saddle of the lowest path found on which the guest can travel without end, over the defect's lowest form. The pair has to travel as a whole, so the vacancy must also get round the guest, or leave it and come back. A binding energy is positive where the two attract. The activation energies are the highest saddle over the lone guest on its site, with and without the cost of making the vacancy, and hold at low temperature while few guests are paired. But where a vacancy costs less than the binding energy, most guests on these sites are paired in equilibrium, so the one with equilibrium vacancies counts from the pair, and equals the migration barrier. Clusters aren't allowed for. A guest that prefers another sort of site has to pay that difference too. A removed host atom goes to a reservoir at either of two limits. Each is where the host meets that pure element (face-centred cubic Ni; face-centred cubic Al) or, if that comes first, where the other element's vacancies cost nothing. Each method has its own limits, which are named as in r²SCAN. These are outer bounds, which ignore antisites, the host's other compounds and any that the guest would form. A relaxation volume is by how much the defect would swell a free crystal, and directions are on the conventional cell's three axes.", "known_errors": "Against measurements, the main method's activation energies with equilibrium vacancies, taken at a pure element's chemical potential or midway between the two and not at these records' narrower limits, were 51% off on average (2.25 eV, and at worst 101% too high, for Mo in MoSi₂) for 10 cases in TiC, ZrC, NbC, NiAl, MoSi₂, TiSi₂, CoSi₂ and TiN, and 9 were too high. That misses our mark for the values. The other functionals erred alike. The cell's size and the search's limits explain a part. The rest, which wasn't tested, is probably that real samples are off stoichiometry, and diffuse by clusters of defects or along boundaries. So diffusion in a real film may be many decades faster. The barrier wasn't checked apart from the other terms. In tests, a final mesh 1.6 times as dense moved 9 barriers by 0.01 eV on average (0.4% of their size, and 0.03 eV at most), and 21 vacancies' formation energies by 0.03 eV on average (1.4% of their size, and 0.13 eV at most). Cells of twice the size moved 14 barriers by 0.09 eV on average (3.0% of their size, and 0.39 eV at most), and 12 vacancies' formation energies by 0.07 eV on average (2.3% of their size, and 0.29 eV at most). VASP in our DFT code's place moved 7 barriers by 0.01 eV on average (0.3% of their size, and 0.02 eV at most), and 4 vacancies' formation energies by 0.01 eV on average (0.3% of their size, and 0.02 eV at most). The search can miss a lower path or form. Of 53 routes that a test searched again, twice as hard and with other potentials, 4 ended with a saddle or a resting form over 0.1 eV lower, and 2 with one that much higher, by up to 23% of the barrier. Binding energies are less sure in proportion. The denser mesh moved 7 of them by 0.03 eV on average (9% of their size, and 0.06 eV at most), and the larger cells moved 10 by 0.04 eV (10%, and 0.14 eV at most).", "doubts": ["Some of these results are doubtful; see the notes after them."], "host": {"name": "NiAl", "structure": "CsCl type", "space_group": "Pm-3m (221)", "r²SCAN lattice constants, Å": [2.864, 2.864, 2.864], "r²SCAN bulk modulus, GPa": 176, "supercell": "108 sites, at least 12.15 Å from their images", "formation energy, eV per atom": {"r²SCAN": -0.67, "PBEsol": -0.67, "RPBE": -0.64, "optB86b-vdW": -0.66}, "r²SCAN mean Bader charges, e": {"Ni": -1.94, "Al": 1.94}, "r²SCAN chemical potentials, in eV from the pure elements'": {"Ni-rich": {"Ni": 0.0, "Al": -1.34}, "Al-rich (where Ni vacancies cost nothing)": {"Ni": -1.06, "Al": -0.29}}}, "values": {"migration barrier, eV": {"r²SCAN": 2.87, "PBEsol": 2.71, "RPBE": 2.47, "optB86b-vdW": 2.56}, "vacancy's formation energy, eV": {"against pure Ni": {"r²SCAN": 1.06, "PBEsol": 1.12, "RPBE": 1.04, "optB86b-vdW": 1.06}, "Ni-rich": {"r²SCAN": 1.06, "PBEsol": 1.12, "RPBE": 1.04, "optB86b-vdW": 1.06}, "Al-rich (where Ni vacancies cost nothing)": {"r²SCAN": 0.0, "PBEsol": 0.0, "RPBE": 0.0, "optB86b-vdW": 0.0}}, "activation energy with equilibrium vacancies, eV": {"Ni-rich": {"r²SCAN": 3.87, "PBEsol": 3.77, "RPBE": 3.45, "optB86b-vdW": 3.56}, "Al-rich (where Ni vacancies cost nothing)": {"r²SCAN": 2.87, "PBEsol": 2.71, "RPBE": 2.47, "optB86b-vdW": 2.56}}, "binding energy of the lowest pair, eV": {"r²SCAN": 0.06, "PBEsol": 0.06, "RPBE": 0.06, "optB86b-vdW": 0.06}, "activation energy at a fixed concentration of vacancies, eV": {"r²SCAN": 2.81, "PBEsol": 2.65, "RPBE": 2.41, "optB86b-vdW": 2.5}, "r²SCAN binding energy of a pair 4.96 Å apart, eV": 0.06, "the path's highest hop that moves the guest": {"in which": "the guest moves 2.29 Å and an atom of Al moves 2.27 Å", "its top over the lowest pair, eV": {"r²SCAN": 1.45, "PBEsol": 1.35, "RPBE": 1.2, "optB86b-vdW": 1.28}}, "directions": "That barrier is for travel in all three dimensions.", "agreement": "r²SCAN, PBEsol, RPBE and optB86b-vdW put the migration barrier from 2.47 to 2.87 eV, a spread of 14% of r²SCAN's value."}, "rates": {"about": "Each is log₁₀ of a rate in s⁻¹, as ν exp(−E/kT) with that functional's energy. ν is 5.2 THz, the frequency in a sine-shaped well of the limiting hop's r²SCAN height, length and mass. That leaves out the entropy and the number of equivalent hops, which can add two or more decades, and an error of 0.1 eV is 0.75 decades at 400 °C.", "one pair's passages over the highest saddle": {"100 °C": {"r²SCAN": -26.0, "PBEsol": -23.9, "RPBE": -20.6, "optB86b-vdW": -21.8}, "400 °C": {"r²SCAN": -8.7, "PBEsol": -7.6, "RPBE": -5.7, "optB86b-vdW": -6.4}, "800 °C": {"r²SCAN": -0.7, "PBEsol": -0.0, "RPBE": 1.1, "optB86b-vdW": 0.7}}}, "the lowest form, in r²SCAN": {"form": "The guest is on a site of Ni, 0.05 Å from its centre. Empty site: Ni (4.9 Å from the guest).", "guest's nearest atoms' distances, Å": {"Al": [2.54, 2.54, 2.54, 2.57, 2.57, 2.57, 2.59, 2.6], "Ni": [2.82, 2.82, 2.82, 2.88, 2.88, 2.89]}, "guest's Bader charge, e": -1.03, "guest's Bader volume, Å³": 16.5, "guest's moment, μB": 0.0, "relaxation volume, Å³": 1.7, "atoms around the guest (x y z from it, Å)": "Al 1.51 1.44 1.44; Al -1.44 -1.51 1.44; Al -1.44 1.44 -1.51; Al 1.50 -1.50 1.45; Al -1.45 -1.50 -1.50; Al 1.50 1.45 -1.50; Al 1.49 -1.49 -1.49; Al -1.50 1.50 1.50; Ni 0.01 -0.01 2.82; Ni -2.82 -0.01 -0.01; Ni 0.01 2.82 -0.01; Ni 0.02 -2.88 -0.03; Ni 2.88 -0.02 -0.03; Ni 0.02 -0.02 -2.89"}, "the highest saddle, in r²SCAN": {"on a hop in which": "an atom of Ni moves 2.95 Å", "that atom's nearest atoms' distances, Å": {"Al": [2.15, 2.25, 2.25, 2.32]}, "guest's nearest atoms' distances, Å": {"Al": [2.53, 2.53, 2.53, 2.57, 2.57, 2.57, 2.58, 2.58], "Ni": [2.81, 2.83, 2.83, 2.84, 2.84, 2.93]}, "guest's moment, μB": 0.0, "relaxation volume, Å³": 8.0, "atoms around the guest (x y z from it, Å)": "Al 1.43 -1.52 1.43; Al 1.51 1.37 1.50; Al -1.45 1.49 -1.45; Al 1.47 1.47 -1.51; Al -1.51 1.47 1.47; Al -1.47 -1.52 -1.47; Al 1.45 -1.52 -1.50; Al -1.50 -1.52 1.45; Ni 0.02 2.81 0.02; Ni -0.08 -0.03 2.83; Ni 2.83 -0.03 -0.08; Ni -2.84 -0.02 0.00; Ni 0.00 -0.02 -2.84; Ni 0.00 -2.93 0.00"}, "path": {"about": "Energies here are r²SCAN's with the quicker settings, over form A, which is the lowest with the final ones. These hops can be repeated without end, and each round advances the guest by 2.03 Å along [1 0 1] on average.", "forms": {"A": {"energy, eV": 0.0, "form": "The guest is on a site of Ni, 0.05 Å from its centre. Empty site: Ni (4.9 Å from the guest)."}, "B": {"energy, eV": 0.03, "form": "The guest is on a site of Ni, 0.02 Å from its centre. Empty site: Ni (4.0 Å from the guest)."}, "C": {"energy, eV": 0.74, "form": "The guest is on a site of Al, 0.2 Å from its centre. Empty or shared site: Ni (2.3 Å from the guest). An atom of Al (2.5 Å from the guest) stands on a site of Ni."}}, "hops": [{"from": "A", "to": "B", "in which": "an atom of Ni moves 2.95 Å", "top, eV": 2.9}, {"from": "B", "to": "C", "in which": "the guest moves 2.29 Å and an atom of Al moves 2.27 Å", "top, eV": 1.44}, {"from": "C", "to": "C", "in which": "an atom of Al moves 2.31 Å and an atom of Al moves 2.31 Å", "top, eV": 1.9}, {"from": "C", "to": "B", "in which": "the guest moves 2.29 Å and an atom of Al moves 2.27 Å", "top, eV": 1.44}, {"from": "B", "to": "A", "in which": "an atom of Ni moves 2.95 Å", "top, eV": 2.9}]}, "notes_on_the_results": {"doubts": ["A host atom's hop limits the path, and atoms can take wrong sites well under its top. Cycles with two host atoms on wrong sites weren't tried, so the barrier is an upper bound."]}, "run_times": ["r²SCAN relaxation of the perfect supercell, in our DFT code (108 atoms): 32 s on 16 vCPUs (AMD EPYC).", "r²SCAN single points at the full cutoff, on the fine mesh with a search for lower electronic states, and on the coarse mesh, in our DFT code, 8 runs (107 to 108 atoms): 904 to 1,197 s each on 16 vCPUs (AMD EPYC).", "single points in PBEsol, RPBE, optB86b-vdW, in our DFT code, 4 runs (107 to 108 atoms): 82 to 2,049 s each on 8 vCPUs (AMD EPYC, Intel Xeon).", "relaxations of a reference crystal or molecule in each functional, in our DFT code, 8 runs (1 to 4 atoms): 4 to 18 s each on 8 vCPUs (AMD EPYC).", "a search for forms and paths with the learned potential PET-OMat-S 1.0, which only proposes structures (107 atoms): 293 s on 8 vCPUs (AMD EPYC).", "a stretch of the search for the lowest path, which is many r²SCAN relaxations and elastic bands, in our DFT code (107 atoms): 801 s on 16 vCPUs (AMD EPYC).", "a search for single sites' forms with the learned potential PET-OMat-S 1.0, which only proposes structures, 2 runs (107 to 108 atoms): 33 to 409 s each on 4 vCPUs (AMD EPYC).", "r²SCAN relaxations of one site, in our DFT code, 2 runs (107 to 108 atoms): 25 to 32 s each on 8 vCPUs (AMD EPYC)."]}